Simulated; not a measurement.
{"formula": "KC3O4N5", "space_group": "P2_1/c", "property": "relaxed structure and formation energy", "method": {"name": "r²SCAN", "program": "dft", "known_error": "On compounds other than oxides and halides in our tests, it missed measured formation enthalpies by 0.06 eV per atom and volumes by 1.6% on average. Its competing phases and elements may have used any of our builds. Put on one zero, their energies agreed within 0.13 meV per atom in nine of ten, but about one magnetic run in fifty ended in another state."}, "notes": ["The hull is built from a list of measured and predicted phases of these elements, in the same method. Most of those were relaxed by a learned potential and then loosely by DFT, which in a few left the potential's cell as it was.", "A label such as C1 counts that element's sites, in the structure's order.", "The formation energy is relative to bcc K, graphite, O₂ molecules and N₂ molecules.", "The gap in r²SCAN is typically 20 to 30% too narrow, by our tests."], "structure": {"cell": {"a": 8.904, "b": 4.856, "c": 15.8, "beta": 98.31}, "sites": [["K", "4e", 0.1992, 0.1915, 0.114], ["C", "4e", 0.1766, 0.5334, 0.8792], ["C", "4e", 0.3324, 0.584, 0.8817], ["C", "4e", 0.3615, 0.7063, 0.4434], ["O", "4e", 0.0484, 0.6967, 0.1453], ["O", "4e", 0.1363, 0.163, 0.79], ["O", "4e", 0.3992, 0.0735, 0.2562], ["O", "4e", 0.4299, 0.5618, 0.1314], ["N", "4e", 0.0825, 0.1785, 0.3383], ["N", "4e", 0.1194, 0.7012, 0.9342], ["N", "4e", 0.229, 0.6368, 0.4714], ["N", "4e", 0.4396, 0.0268, 0.3322], ["N", "4e", 0.5008, 0.081, 0.0318]], "relaxed_in": "r²SCAN", "before_relaxation": {"source": "a measured one from the Crystallography Open Database", "space_group": "P2_1/c", "cell": {"a": 8.998, "b": 4.762, "c": 15.56, "beta": 99.74}, "sites": [["K", "4e", 0.1933, 0.2331, 0.1023], ["C", "4e", 0.179, 0.5094, 0.8793], ["C", "4e", 0.3306, 0.5717, 0.8802], ["C", "4e", 0.3604, 0.7185, 0.4431], ["O", "4e", 0.0412, 0.7416, 0.1452], ["O", "4e", 0.1372, 0.1386, 0.7848], ["O", "4e", 0.3903, 0.0782, 0.25], ["O", "4e", 0.4343, 0.5731, 0.136], ["N", "4e", 0.0856, 0.211, 0.3363], ["N", "4e", 0.1225, 0.6707, 0.9368], ["N", "4e", 0.2328, 0.6571, 0.4747], ["N", "4e", 0.4348, 0.0364, 0.3275], ["N", "4e", 0.4996, 0.0856, 0.0311]]}}, "values": {"formation_energy_eV_per_atom": -0.103, "energy_above_hull_meV_per_atom": 751, "cohesive_energy_eV_per_atom": 4.64, "band_gap_eV": 1.59, "gap_is_direct": false, "least_direct_gap_eV": 1.64, "density_g_per_cm3": 2.06, "volume_Å3_per_atom": 13.0, "magnetic_order": "none", "dimensions_of_bonding": 3, "is_polar": false, "nearest_neighbours_Å": {"O–N": 1.22, "N–N": 1.27, "C–N": 1.34, "C–C": 1.4, "K–O": 2.71}, "neighbours": {"K": "5 O at 2.71 to 3.00 Å and 3 N (1 at 2.80, 1 at 2.88 and 1 at 3.19 Å) [4 more N at 3.60 to 3.70 Å]", "C1 and C3": "2 N at 1.34 to 1.42 Å and 1 C at 1.40 to 1.41 Å", "C2": "2 C at 1.40 and 1.41 Å and 1 N at 1.42 Å", "O1": "1 N at 1.23 Å and 2 K at 2.83 and 2.87 Å", "O2, O3 and O4": "1 N at 1.22 to 1.23 Å and 1 K at 2.71 to 3.00 Å", "N1 and N4": "2 O at 1.22 to 1.23 Å (123 to 124° apart) and 1 C at 1.42 Å", "N2 and N3": "1 N at 1.32 Å, 1 C at 1.34 to 1.36 Å (N–N–C 109°) and 1 K at 2.80 to 2.88 Å", "N5": "1 N at 1.27 Å, 1 C at 1.37 Å (N–N–C 114°) and 1 K at 3.19 Å"}, "lowest_mixture_of_other_formulas": [{"formula": "N2", "space_group": "Pa-3", "share_of_atoms": 0.385, "formation_energy_eV_per_atom": -0.016, "structure_is_from": "the Materials Project"}, {"formula": "K2C2O5", "space_group": "P2_1", "share_of_atoms": 0.346, "formation_energy_eV_per_atom": -1.768, "structure_is_from": "our own calculations"}, {"formula": "CO2", "space_group": "Pa-3", "share_of_atoms": 0.173, "formation_energy_eV_per_atom": -1.365, "structure_is_from": "the Materials Project"}, {"formula": "C", "share_of_atoms": 0.096}], "energy_above_that_mixture_meV_per_atom": 751}, "measured": ["The calculation began from the structure of COD 4519322 (doi:10.1021/acsami.2c00154).", "Measured: volume 12.64 Å³/atom (170 K, diffraction)."], "notes_on_the_results": {"notes": ["DFT reaches this structure both by itself and after a learned potential has taken the relaxation's first steps. No distortion of lower symmetry was looked for, except any that an order of spins or orbitals brings, so the crystal may be unstable against one.", "Its formula gives only the ratio of its atoms. Judged by their distances, some form C6N10O8 groups.", "No moments survive from a start with parallel spins.", "The band gap is indirect, from a point near k = (0.5, 0.24, 0) to Γ. The least direct gap lies at a point near k = (0.39, 0.28, −0.05). Here k is in the reciprocal axes of the conventional cell."]}, "run_times": {"relaxation_and_ground_state": ["The learned potential PET-MAD, first guess at the structure, which DFT may not use (52 atoms): 23 s on 4 vCPUs (AMD EPYC).", "r²SCAN single point, 3 runs (52 atoms): from 12 s (60 k-points) to 17 s (18 k-points, spin-polarised) on 16 vCPUs (AMD EPYC), summing to 46 s.", "r²SCAN relaxation, 3 runs (52 atoms): from 17 s (8 k-points, 8 steps) to 28 s (16 k-points, 12 steps) on 16 vCPUs (AMD EPYC), summing to 70 s.", "r²SCAN single point with band energies, 3 runs (52 atoms, 16 k-points): from 10 s (bands at 17 k-points) to 27 s (bands at 62 k-points) on 16 vCPUs (AMD EPYC), summing to 52 s.", "Together these used 46 vCPU-minutes."]}}